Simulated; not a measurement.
{"material": "amorphous SiO₂/largely crystalline HfO₂ with an oxide layer of 75% Mg and 25% Li", "family": "dipole layers between amorphous silica and largely crystalline hafnia", "design": {"dopant": "Mg", "codopant": "Li", "share": 25}, "added_cations_1e14_per_cm2": {"Li": 1.81, "Mg": 5.44}, "method": "Learned potentials made this structure. NEP89 quenched the two films, and PET-MAD relaxed them, and then, with every mass set to 25 u, melted the middle of the stack at 5000 K, held it at 3200 K for 4.5 ps, cooled it to 1400 K in 9 ps and then to 100 K, and relaxed it. r²SCAN at 500 eV (PAW, Γ point, dipole correction) then relaxed it for up to 12 steps, towards 0.12 eV/Å. Atoms tagged 0 stayed where the potentials put them, and those tagged 2 moved as one body. The undoped stacks' and crystalline oxides' values were calculated beforehand in the DFT code, with the same PAW files. A threshold shift is the vacuum step of a blank, which is the same stack with a layer of HfO₂, less this stack's.", "check_against_measurements": "This method missed its check: for six elements, differences between mean shifts were 0.32 V off, where 0.25 was allowed and predicting no change gives 0.44. That supports a large change's direction, and not its size. The other quantities are unchecked. No measured shift was compared for Li.", "limits": "There is no silicon channel, gate metal or fixed charge, and the layer was put at the interface by hand. The potentials have no explicit long-range electrostatics. PET-MAD's energies favour large dipoles more than r²SCAN's do, so it probably exaggerates differences between layers. The slab's free faces can set its gap. The melt's height is fixed by an assumed volume for each oxide, which the added thickness mostly repeats.", "note": "This is one small glass. Its step scatters from glass to glass by 0.6 to 1.2 V, depending on the layer, so only the mean of many is a prediction. A state's shares are as the DFT code divides it among the atoms, and another division would give other shares.", "zero_of_the_shifts": "The blank only adds HfO₂ to HfO₂, which should shift nothing, yet its vacuum step lies 0.26 ± 0.05 V from that of the stack with no layer, for an unknown cause. So the zero of these shifts is unsure by about that much, and those from the blank were mostly more negative than the measured ones.", "threshold_shift_of_all_cells_V": {"mean": -0.521, "standard_error": 0.086, "cells": 126, "mean_from_the_stack_with_no_layer": -0.262}, "r2SCAN": {"vacuum_step_hafnia_less_silica_eV": -1.047, "slab_gap_eV": 3.967, "highest_filled_state_shares": {"O": 0.95, "Si": 0.0, "Hf": 0.05, "Li": 0.0, "Mg": 0.0}, "lowest_empty_state_shares": {"O": 0.45, "Si": 0.01, "Hf": 0.51, "Li": 0.02, "Mg": 0.01}, "threshold_shift_V": -0.248, "largest_force_left_eV_per_angstrom": 0.052, "dopants": {"Li": {"effective_coordination_number": 2.57, "oxygen_bond_angstrom": 1.928, "share_of_its_oxygens_on_Si": 0.83, "share_of_its_oxygens_on_Hf": 0.33}, "Mg": {"effective_coordination_number": 4.09, "oxygen_bond_angstrom": 2.011, "share_of_its_oxygens_on_Si": 0.55, "share_of_its_oxygens_on_Hf": 0.55}}, "Si_O_Si_bridges": 42, "oxygens_on_one_Si": 12, "O_O_bonds": 0}, "structure_from_the_learned_potentials": {"cell_angstrom": [10.5, 10.5, 28.0], "elements": "O O Si O O O O Si O O O Si O O O Si O Si Si O O O O O O O Si O Si Si O O O Si O O Si O Si O Si O O O O Si O O Si O Si O O O O Si O O Si O O Si Si O O Si Si O Si Si O O O O Hf O O O O O O O O O Hf Hf O Hf Hf O O Hf O Hf O O O Hf O Hf Hf O O O O O O Hf Hf O O O Hf Hf O O Hf O Hf O O Hf O O O Hf O O O O Hf Hf O Hf O O O Hf O O O O Hf Hf O O Li O Mg O O Mg Li O O Mg Mg Mg Mg", "tags": "100010011000011001001011001001101010111110011001111100111000010011110011221211122212221211122112112121212221221112121211222212211112221121112121111111111111111", "positions_angstrom": [[6.508, 9.059, 10.0], [10.329, 9.98, 5.535], [3.38, 1.358, 6.238], [6.757, 5.049, 8.432], [0.771, 9.334, 9.972], [6.169, 8.656, 5.735], [4.841, 9.188, 7.917], [3.52, 9.279, 12.045], [9.466, 1.822, 14.538], [3.032, 5.545, 5.31], [8.821, 7.913, 5.611], [7.364, 7.682, 6.278], [7.902, 3.769, 6.463], [8.793, 7.507, 10.131], [2.972, 2.04, 10.361], [0.332, 0.782, 6.353], [10.494, 8.426, 7.643], [4.149, 2.055, 9.249], [10.331, 9.633, 8.732], [9.469, 2.91, 8.459], [8.881, 4.986, 10.169], [4.723, 3.605, 9.059], [5.906, 5.387, 10.968], [5.205, 0.829, 9.583], [10.488, 4.592, 6.755], [1.016, 7.548, 5.344], [9.986, 3.834, 9.766], [3.54, 8.05, 5.972], [9.413, 3.357, 6.898], [6.708, 5.527, 12.417], [2.145, 2.782, 12.755], [0.295, 0.471, 7.957], [10.422, 3.202, 11.169], [10.304, 8.426, 6.013], [7.951, 6.626, 12.311], [1.853, 0.997, 5.918], [0.69, 9.608, 11.56], [10.497, 6.182, 11.965], [5.811, 2.258, 14.604], [8.896, 9.692, 14.968], [2.456, 1.537, 11.824], [9.912, 2.078, 6.031], [6.963, 6.157, 5.974], [6.755, 3.02, 10.44], [0.826, 4.64, 9.224], [3.625, 4.202, 6.076], [1.872, 6.428, 7.475], [3.489, 0.401, 12.353], [7.84, 8.471, 9.284], [3.923, 9.168, 10.442], [6.061, 4.306, 9.719], [1.932, 8.814, 12.205], [3.558, 1.579, 7.845], [3.666, 2.724, 5.386], [6.489, 3.519, 15.354], [5.078, 9.698, 9.455], [4.408, 8.396, 12.98], [4.324, 0.111, 5.771], [2.386, 6.914, 5.992], [5.187, 4.408, 6.443], [7.48, 7.823, 7.878], [9.146, 6.277, 11.141], [4.714, 9.126, 6.316], [2.556, 3.998, 7.299], [0.973, 0.736, 11.774], [7.077, 2.692, 12.01], [8.428, 0.739, 15.246], [7.887, 6.83, 16.586], [6.7, 4.818, 6.82], [1.29, 4.928, 7.711], [9.72, 9.381, 12.133], [8.769, 9.827, 9.176], [6.424, 5.65, 22.626], [1.174, 8.404, 20.865], [3.086, 2.444, 16.826], [1.166, 5.677, 20.674], [6.83, 0.974, 14.906], [2.795, 6.952, 18.155], [5.267, 6.42, 16.728], [4.678, 8.406, 20.854], [4.677, 0.431, 20.669], [6.424, 0.4, 22.621], [10.052, 6.97, 18.117], [2.922, 5.652, 22.62], [9.927, 9.524, 21.163], [8.172, 1.687, 22.258], [2.845, 4.57, 19.074], [8.173, 6.936, 22.256], [1.346, 0.448, 18.419], [8.684, 1.349, 16.789], [2.53, 5.38, 13.595], [4.674, 1.689, 22.252], [4.673, 3.155, 20.863], [4.599, 0.291, 18.516], [6.522, 4.406, 18.912], [9.924, 8.089, 22.69], [1.132, 4.832, 16.681], [7.99, 0.386, 18.529], [6.422, 8.092, 22.677], [4.665, 5.442, 18.447], [4.674, 6.941, 22.247], [2.645, 7.383, 15.372], [6.422, 2.841, 22.687], [1.001, 2.138, 17.03], [1.17, 3.152, 20.863], [9.921, 5.647, 22.626], [8.18, 8.401, 20.865], [1.194, 5.915, 14.962], [9.919, 4.271, 21.156], [9.921, 2.839, 22.683], [6.556, 6.864, 18.992], [8.482, 4.194, 16.943], [8.294, 5.61, 18.453], [2.92, 4.272, 21.156], [10.217, 7.31, 14.958], [2.927, 8.091, 22.677], [2.865, 8.552, 16.952], [9.927, 0.399, 22.635], [9.668, 8.304, 16.635], [4.784, 9.154, 17.155], [2.921, 2.84, 22.683], [2.927, 9.524, 21.152], [8.18, 0.425, 20.678], [4.675, 5.676, 20.67], [9.976, 4.557, 19.078], [1.172, 1.688, 22.255], [2.928, 0.4, 22.619], [6.224, 1.461, 18.09], [2.832, 9.625, 19.028], [9.946, 10.379, 18.966], [10.019, 3.222, 16.05], [6.424, 4.272, 21.157], [8.17, 3.148, 20.863], [1.171, 6.938, 22.254], [3.07, 0.379, 16.829], [5.748, 2.403, 12.954], [8.171, 5.675, 20.674], [1.205, 5.669, 18.58], [0.087, 4.253, 14.4], [3.116, 1.781, 18.744], [1.169, 0.429, 20.674], [4.508, 3.806, 17.282], [6.43, 9.524, 21.152], [6.418, 8.024, 17.502], [6.367, 9.657, 19.086], [8.145, 1.519, 12.061], [8.266, 10.409, 11.188], [8.058, 9.281, 17.356], [9.984, 1.918, 12.592], [0.933, 9.306, 17.044], [5.796, 5.882, 13.695], [1.04, 4.457, 12.401], [3.503, 3.578, 13.665], [7.559, 4.141, 12.629], [4.244, 2.218, 15.085], [9.214, 8.198, 13.53], [6.544, 3.198, 17.321], [3.963, 6.8, 13.89], [6.593, 5.49, 15.505]]}, "structure_after_r2SCAN": {"cell_angstrom": [10.5, 10.5, 28.0], "elements": "O O Si O O O O Si O O O Si O O O Si O Si Si O O O O O O O Si O Si Si O O O Si O O Si O Si O Si O O O O Si O O Si O Si O O O O Si O O Si O O Si Si O O Si Si O Si Si O O O O Hf O O O O O O O O O Hf Hf O Hf Hf O O Hf O Hf O O O Hf O Hf Hf O O O O O O Hf Hf O O O Hf Hf O O Hf O Hf O O Hf O O O Hf O O O O Hf Hf O Hf O O O Hf O O O O Hf Hf O O Li O Mg O O Mg Li O O Mg Mg Mg Mg", "tags": "100010011000011001001011001001101010111110011001111100111000010011110011221211122212221211122112112121212221221112121211222212211112221121112121111111111111111", "positions_angstrom": [[6.516, 9.042, 10.0], [10.329, 9.98, 5.535], [3.38, 1.358, 6.238], [6.757, 5.049, 8.432], [0.797, 9.293, 9.939], [6.169, 8.656, 5.735], [4.841, 9.188, 7.917], [3.544, 9.206, 12.021], [9.516, 1.646, 14.418], [3.032, 5.545, 5.31], [8.821, 7.913, 5.611], [7.364, 7.682, 6.278], [7.902, 3.769, 6.463], [8.798, 7.483, 10.108], [3.006, 1.987, 10.359], [0.332, 0.782, 6.353], [10.494, 8.426, 7.643], [4.171, 2.039, 9.243], [10.331, 9.633, 8.732], [9.469, 2.91, 8.459], [8.897, 4.963, 10.137], [4.723, 3.605, 9.059], [5.925, 5.35, 10.932], [5.238, 0.818, 9.557], [10.488, 4.592, 6.755], [1.016, 7.548, 5.344], [10.001, 3.82, 9.737], [3.54, 8.05, 5.972], [9.413, 3.357, 6.898], [6.752, 5.456, 12.355], [2.162, 2.685, 12.728], [0.295, 0.471, 7.957], [10.47, 3.152, 11.1], [10.304, 8.426, 6.013], [7.991, 6.561, 12.274], [1.853, 0.997, 5.918], [0.716, 9.536, 11.532], [10.542, 6.145, 11.907], [5.837, 2.066, 14.419], [8.938, 9.53, 14.844], [2.487, 1.442, 11.806], [9.912, 2.078, 6.031], [6.963, 6.157, 5.974], [6.82, 2.99, 10.336], [0.838, 4.645, 9.223], [3.625, 4.202, 6.076], [1.872, 6.428, 7.475], [3.514, 0.317, 12.357], [7.846, 8.463, 9.282], [3.932, 9.146, 10.414], [6.077, 4.279, 9.69], [1.958, 8.739, 12.174], [3.558, 1.579, 7.845], [3.666, 2.724, 5.386], [6.526, 3.313, 15.17], [5.093, 9.689, 9.448], [4.443, 8.299, 12.923], [4.324, 0.111, 5.771], [2.386, 6.914, 5.992], [5.187, 4.408, 6.443], [7.48, 7.823, 7.878], [9.183, 6.248, 11.098], [4.714, 9.126, 6.316], [2.556, 3.998, 7.299], [1.003, 0.659, 11.734], [7.14, 2.63, 11.896], [8.461, 0.569, 15.096], [7.934, 6.607, 16.413], [6.7, 4.818, 6.82], [1.29, 4.928, 7.711], [9.746, 9.292, 12.087], [8.774, 9.819, 9.182], [6.474, 5.359, 22.392], [1.224, 8.113, 20.631], [3.113, 2.231, 16.655], [1.215, 5.385, 20.44], [6.872, 0.788, 14.704], [2.851, 6.698, 17.963], [5.294, 6.176, 16.534], [4.727, 8.114, 20.62], [4.726, 0.139, 20.434], [6.474, 0.108, 22.387], [10.112, 6.738, 17.942], [2.971, 5.36, 22.386], [9.976, 9.232, 20.929], [8.222, 1.396, 22.024], [2.876, 4.288, 18.833], [8.222, 6.644, 22.022], [1.387, 0.206, 18.197], [8.693, 1.163, 16.642], [2.575, 5.254, 13.395], [4.724, 1.397, 22.018], [4.722, 2.863, 20.629], [4.644, 0.048, 18.291], [6.589, 4.148, 18.693], [9.973, 7.797, 22.456], [1.204, 4.598, 16.45], [8.018, 0.13, 18.328], [6.471, 7.8, 22.443], [4.7, 5.192, 18.231], [4.723, 6.649, 22.013], [2.655, 7.158, 15.213], [6.471, 2.55, 22.453], [1.029, 1.903, 16.866], [1.219, 2.86, 20.628], [9.97, 5.355, 22.392], [8.229, 8.109, 20.631], [1.208, 5.733, 14.754], [9.969, 3.979, 20.922], [9.97, 2.548, 22.449], [6.588, 6.614, 18.797], [8.521, 4.007, 16.705], [8.343, 5.375, 18.244], [2.97, 3.981, 20.922], [10.257, 7.142, 14.837], [2.977, 7.799, 22.443], [2.925, 8.326, 16.775], [9.977, 0.107, 22.4], [9.727, 8.125, 16.513], [4.835, 8.929, 16.91], [2.971, 2.549, 22.448], [2.976, 9.232, 20.918], [8.229, 0.134, 20.444], [4.724, 5.384, 20.436], [10.029, 4.28, 18.833], [1.222, 1.396, 22.02], [2.978, 0.108, 22.385], [6.262, 1.207, 17.895], [2.885, 9.364, 18.798], [9.987, 10.059, 18.719], [10.082, 3.05, 15.886], [6.473, 3.981, 20.923], [8.22, 2.856, 20.629], [1.22, 6.646, 22.02], [3.123, 0.172, 16.618], [5.79, 2.277, 12.776], [8.221, 5.384, 20.44], [1.26, 5.42, 18.367], [0.1, 4.068, 14.197], [3.159, 1.528, 18.557], [1.219, 0.138, 20.44], [4.575, 3.547, 17.097], [6.48, 9.232, 20.918], [6.45, 7.774, 17.305], [6.394, 9.388, 18.864], [8.234, 1.488, 11.946], [8.299, 10.337, 11.201], [8.069, 9.048, 17.152], [10.055, 1.905, 12.535], [1.012, 9.091, 16.831], [5.825, 5.772, 13.619], [1.127, 4.373, 12.224], [3.562, 3.496, 13.549], [7.598, 4.07, 12.55], [4.277, 2.025, 14.902], [9.233, 8.068, 13.449], [6.587, 2.939, 17.121], [4.0, 6.663, 13.768], [6.675, 5.266, 15.357]]}, "run_times": ["melt and quench of 2 cells with the learned potential PET-MAD, 64 runs (159 atoms): 2,486 to 4,878 s each on 4 vCPUs (AMD EPYC, Intel Xeon).", "r²SCAN relaxation, 127 runs (159 atoms): 87 to 1,360 s each on 16 vCPUs (AMD EPYC, Intel Xeon).", "HSE06 single point, 4 runs (159 atoms): 569 to 758 s each on 16 vCPUs (Intel Xeon)."]}